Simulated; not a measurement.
{"formula": "Cs3NaOs2O9", "space_group": "P6_3/mmc", "property": "electric field gradients and quadrupole couplings", "method": {"name": "r²SCAN", "program": "dft", "known_error": "These runs use the DFT code's usual PAW data, as the ground state did."}, "notes": ["The gradients are for atoms at rest. Vzz is the tensor's principal value of largest size. A coupling is the size of eQVzz/h, for the isotope's tabulated quadrupole moment Q (Stone, IAEA, INDC(NDS)-0833, 2021). A site's number counts its element's sites in the structure's order.", "Spin–orbit coupling is left out, which can move the gradients at and beside Os. In our tests it moved some heavy elements' by next to nothing, and Bi's in Bi₂Se₃ by over half.", "We haven't compared a gradient at Os with measurement, so the known error doesn't cover it.", "The gradients are those of the magnetic state, whose order, uneven filling of the orbitals or slight distortion can give a site a gradient or an asymmetry that the structure's symmetry forbids. Where it makes a site's atoms differ, the largest is given. An NQR line leaves out the hyperfine field of that order, which would split it.", "The gradient at Os depends on how its open d shell is filled, which spin–orbit coupling, left out here, can change. In our tests on four salts of Fe with nearly degenerate d orbitals, the splittings were mostly 1.6 to 3 times too large.", "The remaining notes are on the crystal's structure and ground state.", "The ground state's band edges weren't searched for again with spin–orbit coupling, so its gap with that may be too wide. The ground state's two gaps alone don't show whether spin–orbit coupling has inverted the bands.", "The magnetic orders were compared without spin–orbit coupling, which is strong on Os, and can change which is lowest.", "r²SCAN can choose the wrong magnetic order, or give one to a crystal that really has none."], "caution": "The crystal's structure or ground state is in some doubt; see the notes after the results.", "structure": {"cell": {"a": 6.352, "c": 14.644}, "sites": [["Cs", "2b", 0, 0, 0.25], ["Cs", "4f", "1/3", "2/3", 0.1018], ["Na", "2a", 0, 0, 0], ["Os", "4f", "1/3", "2/3", 0.652], ["O", "6h", 0.5397, 0.0794, 0.25], ["O", "12k", 0.1908, 0.3816, 0.5925]], "relaxed_in": "r²SCAN", "starting_structure": "a guess, made by putting other elements into another crystal's structure, and relaxing or resizing it with learned potentials"}, "values": {"sites": {"Cs1": {"Vzz_1e21_V_per_m2": 2.78, "asymmetry": 0.01, "isotope": "133Cs", "quadrupole_coupling_size_MHz": 0.23, "highest_NQR_line_MHz": 0.049}, "Cs2": {"Vzz_1e21_V_per_m2": 2.1, "asymmetry": 0.07, "isotope": "133Cs", "quadrupole_coupling_size_MHz": 0.174, "highest_NQR_line_MHz": 0.037}, "Na": {"Vzz_1e21_V_per_m2": 0.37, "asymmetry": 0.02, "isotope": "23Na", "quadrupole_coupling_size_MHz": 0.938, "highest_NQR_line_MHz": 0.469}, "Os": {"Vzz_1e21_V_per_m2": 16.2, "asymmetry": 0.06, "Vzz_axis": "along c", "isotope": "189Os", "quadrupole_coupling_size_MHz": 338, "highest_NQR_line_MHz": 169}, "O1": {"Vzz_1e21_V_per_m2": -7.56, "asymmetry": 0.02, "isotope": "17O", "quadrupole_coupling_size_MHz": 4.68, "highest_NQR_line_MHz": 1.4}, "O2": {"Vzz_1e21_V_per_m2": 4.73, "asymmetry": 0.2, "isotope": "17O", "quadrupole_coupling_size_MHz": 2.93, "highest_NQR_line_MHz": 0.871}}}, "ground_state": {"method": "r²SCAN", "program": "dft", "energy_above_hull_meV_per_atom": 0, "magnetic_order": "antiferromagnetic"}, "notes_on_the_results": {"notes": ["Among the atoms of Os, Vzz lies along 2 different directions.", "By Löwdin's projections in the DFT code, Os's d orbitals hold 5.51 electrons, and dxy + dx²−y² − (dxz + dyz)/2 − dz² is +0.14, with z along the axis of Vzz. These counts move charge from anions to cations, so they compare only between sites with like neighbours, and to about 0.03 electron. A positive imbalance makes Vzz more positive, but uneven p orbitals, which aren't counted, often outweigh it.", "The remaining notes are on the crystal's structure and ground state.", "Without a U, the gap in r²SCAN of a compound with moments on an open d shell can be several times too narrow."]}, "run_times": {"this_property": ["r²SCAN single point with electric field gradients (60 atoms, 54 k-points, spin-polarised): 31 s on 16 vCPUs (Intel Xeon).", "r²SCAN single point (60 atoms, 54 k-points, spin-polarised): 3.1 min on 16 vCPUs (Intel Xeon).", "Together these used 59 vCPU-minutes."]}}